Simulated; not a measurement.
{"formula": "AgTaO3", "space_group": "R3c", "property": "a calculation that gave no result", "of": "the paramagnet's gap, local moments and mass enhancement, from its d electrons' repulsion", "method": {"name": "DFT+DMFT, starting from the crystal as relaxed in r²SCAN", "program": "Quantum ESPRESSO 7.5", "settings": {"double_counting": "following", "kelvin": 600, "anion_u": true}, "in_general": "Dynamical mean-field theory solves open d shells' density–density repulsion by quantum Monte Carlo, without magnetic order, spin–orbit coupling or correlations between atoms. It starts from DFT, with a fixed U lowering anions' p levels. U is from linear response (±0.5 eV), and J 70% of the atom's. Gaps are mostly within 1 eV of measurement (Fe₂O₃'s is nearly doubled), γ within about threefold. Some Mott insulators stay metallic. Its bands are r²SCAN's, or PBEsol's if that loop fails, lets a d count run away or loses a high spin. In our tests its gaps on r²SCAN's and PBEsol's bands differed by up to about 0.8 eV, either way. On r²SCAN's its γ was lower in 9 of 10 metals, typically by 15%, and so further below measurement in 8. On r²SCAN's bands over a third of the high-spin oxides of Mn, Fe and Co didn't settle, and so got no values. On PBEsol's, the fluoride MnF₂'s gap is 2 to 4 eV too narrow. Quantum ESPRESSO gives the bands and U. TRIQS gives the orbitals and lattice sums, and w2dynamics the Monte Carlo, which TRIQS repeats. Our own scripts run the loop, fit the self-energy, and derive gaps, masses and γ."}, "notes": ["Its times may leave out other runs that it had begun."], "structure": {"cell": {"a": 5.522, "c": 13.766}, "sites": [["Ag", "6a", 0, 0, 0], ["Ta", "6a", 0, 0, 0.2511], ["O", "18b", -0.0006, 0.4417, 0.4982]], "relaxed_in": "r²SCAN", "starting_structure": "a measured one from the Crystallography Open Database"}, "notes_on_the_results": {"notes": ["In PBEsol without spin, the d shell of Ag has under 0.25 states in the nearest 1.5 eV of the filled bands or of the empty ones. That is this method's cut-off, so it finds no open shell to correlate."]}, "run_times": {"this_calculation": ["Quantum ESPRESSO, PBEsol ground state with its orbital projections (10 atoms): 15 s on 16 vCPUs (AMD EPYC)."]}}